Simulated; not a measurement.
{"formula": "PSe", "space_group": "C2/m", "property": "band gap", "method": {"name": "HSE06, without phonons or spin–orbit coupling, but for the values that name the coupling", "program": "dft", "known_error": "In our tests on 150 semiconductors to which it gave 1 to 4 eV, HSE06 missed the measured gap by 0.3 eV on average, and was up to about 1 eV too narrow in ionic ones."}, "notes": ["HSE06's band edges were sought on its k-mesh, at points where the ground state's bands lie at or near their edges, and where its own levels pointed to a narrower gap. So a place that symmetry doesn't fix is usually taken from those bands, and is only rough.", "Coordinates of k are in the reciprocal axes of the conventional cell."], "caution": "The crystal's structure or ground state is in some doubt; see the notes after the results.", "values": {"band_gap_eV": 1.4, "gap_type": "indirect", "valence_top_at": "near k = (1, 0.08, 0)", "conduction_bottom_at": "zone-boundary point k = (1, 0, −0.5)", "least_direct_gap_eV": 1.81, "least_direct_gap_at": "near k = (0.96, 0, −0.06)", "band_gap_with_spin_orbit_eV": 1.39}, "structure": {"cell": {"a": 10.978, "b": 3.355, "c": 5.459, "beta": 94.65}, "sites": [["P", "4i", 0.0089, 0, 0.2049], ["Se", "4i", 0.3463, 0, 0.7641]], "relaxed_in": "r²SCAN+rVV10", "starting_structure": "a calculated one from the Alexandria database"}, "ground_state": {"method": "r²SCAN+rVV10", "program": "dft", "energy_above_hull_meV_per_atom": 54, "band_gap_eV": 0.85, "magnetic_order": "none"}, "notes_on_the_results": {"notes": ["The gap with spin–orbit coupling is HSE06's, less the 0.01 eV that the coupling takes from the gap in r²SCAN on this structure.", "The remaining notes are on the crystal's structure and ground state.", "The crystal lies 54 meV per atom above another structure of this formula, one from the Materials Project in space group P2_1/c."]}, "run_times": {"this_property": ["HSE06 single point with band energies (4 atoms, 162 k-points, bands at 6 k-points): 11 s on 16 vCPUs (AMD EPYC).", "r²SCAN single point, 2 runs (4 atoms): 6 s (120 k-points) and 10 s (432 k-points) on 4 vCPUs (Intel Xeon).", "r²SCAN single point with band energies, 3 runs (4 atoms, 216 k-points): from 7 s (bands at 29 k-points) to 12 s (bands at 37 k-points) on 4 vCPUs, summing to 30 s.", "r²SCAN+SOC single point with band energies (4 atoms, 162 k-points, with a search for the band edges over many further k-points): 5 s on 16 vCPUs (AMD EPYC).", "Together these used 7.3 vCPU-minutes.", "Of these, the runs added for a study of the band edges with spin–orbit coupling (methods run: r²SCAN, r²SCAN+SOC) used 4.4 vCPU-minutes.", "A calculation may also rest on runs that weren't added for it."]}}